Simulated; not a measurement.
{"material": "amorphous SiO₂/largely crystalline HfO₂ with an oxide layer of 50% Dy and 50% Hg", "family": "dipole layers between amorphous silica and largely crystalline hafnia", "design": {"dopant": "Hg", "codopant": "Dy", "share": 50}, "added_cations_1e14_per_cm2": {"Dy": 3.63, "Hg": 3.63}, "method": "Learned potentials made this structure. NEP89 quenched the two films, and PET-MAD relaxed them, and then, with every mass set to 25 u, melted the middle of the stack at 5000 K, held it at 3200 K for 4.5 ps, cooled it to 1400 K in 9 ps and then to 100 K, and relaxed it. r²SCAN in our DFT code at 500 eV (PAW, Γ point, dipole correction) then relaxed it for up to 12 steps, towards 0.12 eV/Å. Atoms tagged 0 stayed where the potentials put them, and those tagged 2 moved as one body. The undoped stacks' and crystalline oxides' values were calculated beforehand in our DFT code, with the same PAW files. A threshold shift is the vacuum step of a blank, which is the same stack with a layer of HfO₂, less this stack's. The learned potential is poor for open 4f shells, so it melted Y in place of Dy, and only the DFT relaxation tells the two apart. There Dy is trivalent, with its 4f electrons held in the core, so their levels are left out of the gap.", "check_against_measurements": "This method missed its check: for six elements, differences between mean shifts were 0.32 V off, where 0.25 was allowed and predicting no change gives 0.44. That supports a large change's direction, and not its size. The other quantities are unchecked. Measured with Dy alone, in other stacks: about −0.25 V from a 1 nm cap, of which an unknown share reached the interface (Van Elshocht et al., Journal of Vacuum Science and Technology B 27, 209, 2009). No measured shift was compared for Hg.", "limits": "There is no silicon channel, gate metal or fixed charge, and the layer was put at the interface by hand. The potentials have no explicit long-range electrostatics. PET-MAD's energies favour large dipoles more than r²SCAN's do, so it probably exaggerates differences between layers. The slab's free faces can set its gap. The melt's height is fixed by an assumed volume for each oxide, which the added thickness mostly repeats.", "note": "This is one small glass. Its step scatters from glass to glass by 0.6 to 1.2 V, depending on the layer, so only the mean of many is a prediction. A state's shares are as our DFT code divides it among the atoms, and another division would give other shares.", "caution": "Some of these results are doubtful; see the notes after them.", "zero_of_the_shifts": "The blank only adds HfO₂ to HfO₂, which should shift nothing, yet its vacuum step lies 0.26 ± 0.05 V from that of the stack with no layer, for an unknown cause. So the zero of these shifts is unsure by about that much, and those from the blank were mostly more negative than the measured ones.", "r2SCAN": {"vacuum_step_hafnia_less_silica_eV": -1.15, "slab_gap_eV": 1.797, "highest_filled_state_shares": {"Si": 0.0, "O": 0.95, "Hf": 0.05, "Hg": 0.0, "Dy": 0.0}, "lowest_empty_state_shares": {"Si": 0.01, "O": 0.44, "Hf": 0.03, "Hg": 0.51, "Dy": 0.01}, "threshold_shift_V": -0.683, "largest_force_left_eV_per_angstrom": 0.41, "dopants": {"Dy": {"effective_coordination_number": 5.41, "oxygen_bond_angstrom": 2.264, "share_of_its_oxygens_on_Si": 0.26, "share_of_its_oxygens_on_Hf": 0.74}, "Hg": {"effective_coordination_number": 2.6, "oxygen_bond_angstrom": 2.106, "share_of_its_oxygens_on_Si": 0.36, "share_of_its_oxygens_on_Hf": 0.45}}, "Si_O_Si_bridges": 42, "oxygens_on_one_Si": 12, "O_O_bonds": 0}, "structure_from_the_learned_potentials": {"cell_angstrom": [10.5, 10.5, 29.0], "elements": "Si O O O O Si O Si O O O O O O O O Si O O O O Si Si O Si Si Si Si O O O O O O O O O Si O O O Si Si O O O Si O Si Si Si Si O O Si O O O O O O O Si Si O O Si Si O Si O O Hf O O O Hf O O Hf O Hf Hf Hf O O O Hf Hf Hf O O O O O O O O O O O Hf O Hf Hf O O O Hf Hf O Hf O Hf O O O O O Hf Hf O O O O O Hf O O O O Hf Hf O Hf O O O O O O O Hf Hf Hg O O O O O O O O Dy Dy O Hg Dy Hg Dy O Hg", "tags": "111110011001101000000000011101110111111111001001100110110110101100000001212111111121211212121212122122221121111111212222212221112212211122221222111111111111111111", "positions_angstrom": [[1.6, 9.446, 11.229], [5.617, 2.868, 10.435], [8.4, 9.968, 12.924], [1.446, 7.981, 10.55], [4.425, 0.362, 10.388], [8.188, 0.898, 6.792], [1.486, 5.811, 5.143], [3.876, 1.85, 14.245], [3.258, 6.371, 11.646], [5.612, 6.841, 7.14], [10.018, 4.666, 8.402], [8.08, 3.236, 9.697], [7.568, 1.562, 14.102], [2.063, 1.444, 7.763], [8.786, 9.194, 10.332], [3.98, 1.221, 5.814], [5.26, 0.381, 6.385], [0.76, 6.857, 7.458], [5.217, 0.581, 7.986], [10.128, 4.132, 5.896], [8.543, 2.496, 7.119], [6.962, 6.324, 7.938], [1.515, 7.2, 6.052], [6.756, 0.891, 5.98], [4.861, 9.972, 9.094], [1.742, 6.514, 11.065], [9.382, 2.55, 10.409], [8.72, 1.045, 13.121], [9.312, 0.175, 5.818], [4.459, 1.868, 12.693], [6.958, 4.757, 11.694], [3.027, 2.552, 10.633], [3.102, 7.544, 6.266], [0.211, 9.604, 12.034], [4.827, 0.822, 15.049], [2.842, 9.534, 12.231], [6.239, 9.317, 9.674], [0.928, 2.328, 14.281], [1.669, 10.453, 9.951], [10.315, 1.678, 9.346], [6.473, 5.317, 9.181], [4.624, 4.011, 16.314], [1.259, 4.335, 5.856], [4.125, 8.691, 8.401], [1.6, 5.614, 9.716], [7.865, 5.227, 7.073], [2.407, 1.551, 6.133], [8.94, 7.493, 12.354], [0.084, 4.458, 12.557], [0.943, 5.465, 8.279], [9.067, 4.085, 7.151], [7.745, 9.162, 9.12], [4.87, 5.565, 15.998], [0.387, 9.993, 7.682], [9.203, 8.987, 11.902], [0.432, 3.056, 15.616], [1.448, 0.438, 5.437], [8.792, 1.635, 11.61], [6.399, 4.651, 18.299], [7.754, 7.709, 8.371], [10.158, 3.767, 11.154], [8.077, 10.421, 8.137], [6.774, 4.069, 10.269], [4.428, 1.868, 11.034], [0.643, 8.482, 5.5], [5.111, 9.277, 6.061], [0.287, 9.986, 6.059], [4.492, 8.036, 6.944], [2.027, 2.975, 5.399], [0.948, 0.635, 8.683], [1.867, 4.512, 7.359], [1.232, 3.476, 13.158], [8.495, 9.692, 22.318], [0.753, 6.199, 19.808], [4.614, 9.685, 23.805], [5.987, 2.737, 19.899], [10.163, 0.873, 19.675], [0.735, 5.893, 12.172], [6.548, 1.031, 18.103], [6.636, 1.171, 15.828], [3.674, 7.929, 18.02], [4.836, 7.892, 19.657], [0.661, 0.931, 23.416], [10.25, 7.991, 19.694], [7.38, 0.943, 22.035], [8.802, 6.149, 20.274], [9.437, 4.647, 13.704], [5.912, 0.938, 23.429], [7.575, 6.238, 18.737], [3.252, 6.176, 22.324], [6.062, 6.238, 20.138], [1.806, 9.678, 23.843], [3.526, 6.093, 20.042], [4.615, 6.18, 23.806], [3.592, 9.638, 20.223], [1.807, 6.176, 23.843], [0.364, 5.891, 16.221], [7.06, 6.192, 23.857], [1.81, 2.677, 23.842], [6.319, 7.729, 18.082], [4.665, 4.436, 21.841], [0.663, 7.929, 23.42], [4.661, 0.933, 21.844], [0.662, 4.428, 23.419], [2.251, 2.594, 18.594], [2.287, 1.429, 14.336], [4.618, 2.688, 23.798], [6.034, 9.646, 19.737], [7.46, 2.919, 18.3], [9.444, 4.481, 15.92], [1.143, 4.214, 18.198], [5.028, 0.951, 19.687], [3.865, 3.318, 15.007], [10.273, 4.41, 19.7], [9.908, 0.943, 21.832], [3.485, 2.81, 20.207], [9.912, 7.937, 21.836], [4.665, 7.928, 21.847], [9.865, 9.692, 23.79], [5.911, 4.438, 23.431], [8.498, 6.192, 22.324], [9.037, 0.491, 18.036], [7.383, 7.94, 22.039], [7.061, 2.689, 23.851], [7.057, 9.689, 23.848], [3.695, 1.06, 18.24], [4.891, 4.493, 19.725], [8.951, 4.682, 18.082], [2.134, 0.928, 22.028], [9.866, 6.186, 23.797], [8.746, 2.706, 19.962], [8.496, 2.692, 22.32], [3.251, 9.679, 22.326], [1.07, 1.038, 18.059], [7.525, 9.615, 18.341], [0.797, 9.728, 20.008], [9.909, 4.44, 21.835], [2.138, 7.927, 22.034], [7.382, 4.445, 22.04], [2.134, 4.428, 22.029], [0.802, 2.606, 20.079], [9.868, 2.688, 23.792], [5.914, 7.936, 23.433], [3.25, 2.68, 22.321], [4.415, 8.445, 12.836], [10.198, 1.327, 13.816], [5.947, 7.487, 13.708], [0.974, 8.074, 18.036], [8.729, 9.696, 20.201], [7.034, 9.694, 16.297], [3.751, 4.055, 17.785], [8.799, 7.901, 18.257], [7.878, 5.997, 15.562], [2.364, 9.719, 18.413], [2.102, 6.207, 18.006], [8.303, 2.721, 16.476], [10.292, 7.895, 15.84], [6.096, 7.334, 15.884], [10.132, 10.49, 16.132], [7.664, 6.068, 13.2], [5.812, 2.939, 16.561], [3.368, 4.385, 11.319]]}, "structure_after_r2SCAN": {"cell_angstrom": [10.5, 10.5, 29.0], "elements": "Si O O O O Si O Si O O O O O O O O Si O O O O Si Si O Si Si Si Si O O O O O O O O O Si O O O Si Si O O O Si O Si Si Si Si O O Si O O O O O O O Si Si O O Si Si O Si O O Hf O O O Hf O O Hf O Hf Hf Hf O O O Hf Hf Hf O O O O O O O O O O O Hf O Hf Hf O O O Hf Hf O Hf O Hf O O O O O Hf Hf O O O O O Hf O O O O Hf Hf O Hf O O O O O O O Hf Hf Hg O O O O O O O O Dy Dy O Hg Dy Hg Dy O Hg", "tags": "111110011001101000000000011101110111111111001001100110110110101100000001212111111121211212121212122122221121111111212222212221112212211122221222111111111111111111", "positions_angstrom": [[1.586, 9.433, 11.222], [5.625, 2.852, 10.242], [8.379, 9.949, 12.805], [1.483, 7.995, 10.487], [4.352, 0.353, 10.342], [8.188, 0.898, 6.792], [1.486, 5.811, 5.143], [3.943, 1.766, 13.991], [3.359, 6.436, 11.54], [5.612, 6.841, 7.14], [10.018, 4.666, 8.402], [8.064, 3.257, 9.618], [7.585, 1.614, 13.833], [2.063, 1.444, 7.763], [8.818, 9.128, 10.297], [3.98, 1.221, 5.814], [5.26, 0.381, 6.385], [0.76, 6.857, 7.458], [5.217, 0.581, 7.986], [10.128, 4.132, 5.896], [8.543, 2.496, 7.119], [6.962, 6.324, 7.938], [1.515, 7.2, 6.052], [6.756, 0.891, 5.98], [4.861, 9.972, 9.094], [1.824, 6.541, 11.016], [9.412, 2.628, 10.257], [8.72, 1.021, 12.902], [9.312, 0.175, 5.818], [4.591, 1.875, 12.508], [6.917, 4.669, 11.688], [3.048, 2.61, 10.528], [3.102, 7.544, 6.266], [0.208, 9.492, 12.067], [4.838, 0.692, 14.8], [2.814, 9.549, 12.231], [6.249, 9.342, 9.696], [1.072, 2.259, 13.953], [1.597, 10.5, 10.005], [10.336, 1.749, 9.228], [6.47, 5.354, 9.192], [4.76, 3.988, 15.922], [1.259, 4.335, 5.856], [4.125, 8.691, 8.401], [1.626, 5.612, 9.702], [7.865, 5.227, 7.073], [2.407, 1.551, 6.133], [8.933, 7.424, 12.365], [0.108, 4.499, 12.39], [0.943, 5.465, 8.279], [9.067, 4.085, 7.151], [7.744, 9.16, 9.104], [5.022, 5.502, 15.478], [0.387, 9.993, 7.682], [9.203, 8.9, 11.859], [0.682, 2.967, 15.334], [1.448, 0.438, 5.437], [8.95, 1.628, 11.452], [6.537, 4.677, 17.817], [7.754, 7.709, 8.371], [10.096, 3.9, 10.996], [8.077, 10.421, 8.137], [6.764, 4.068, 10.216], [4.44, 1.893, 10.873], [0.643, 8.482, 5.5], [5.111, 9.277, 6.061], [0.287, 9.986, 6.059], [4.492, 8.036, 6.944], [2.027, 2.975, 5.399], [0.948, 0.635, 8.683], [1.867, 4.512, 7.359], [1.229, 3.388, 12.83], [8.672, 9.68, 21.837], [0.952, 6.228, 19.267], [4.791, 9.674, 23.323], [6.174, 2.753, 19.426], [10.406, 0.861, 19.24], [0.838, 5.92, 12.152], [6.827, 1.014, 17.707], [6.644, 1.097, 15.515], [3.973, 7.919, 17.353], [4.987, 7.89, 19.214], [0.837, 0.919, 22.934], [10.452, 8.003, 19.23], [7.557, 0.932, 21.553], [8.994, 6.126, 19.776], [9.492, 4.624, 13.584], [6.089, 0.926, 22.947], [7.74, 6.226, 18.249], [3.429, 6.165, 21.842], [6.243, 6.234, 19.679], [1.982, 9.667, 23.361], [3.698, 6.138, 19.517], [4.791, 6.168, 23.324], [3.738, 9.582, 19.683], [1.984, 6.164, 23.361], [0.657, 5.811, 15.764], [7.236, 6.18, 23.375], [1.986, 2.665, 23.36], [6.521, 7.79, 17.751], [4.841, 4.424, 21.359], [0.839, 7.917, 22.938], [4.837, 0.922, 21.362], [0.838, 4.417, 22.937], [2.446, 2.608, 18.146], [2.362, 1.302, 13.976], [4.794, 2.676, 23.316], [6.197, 9.668, 19.364], [7.603, 2.966, 17.904], [9.788, 4.4, 15.671], [1.276, 4.194, 17.712], [5.199, 0.966, 19.253], [3.866, 3.211, 14.764], [10.472, 4.418, 19.271], [10.084, 0.931, 21.35], [3.686, 2.792, 19.732], [10.089, 7.925, 21.354], [4.842, 7.916, 21.365], [10.042, 9.68, 23.308], [6.088, 4.427, 22.949], [8.674, 6.18, 21.842], [9.419, 0.127, 17.555], [7.559, 7.928, 21.557], [7.237, 2.678, 23.369], [7.234, 9.678, 23.366], [3.907, 1.068, 17.76], [5.061, 4.524, 19.277], [9.12, 4.66, 17.664], [2.31, 0.917, 21.546], [10.043, 6.175, 23.316], [8.964, 2.644, 19.448], [8.672, 2.681, 21.838], [3.427, 9.668, 21.844], [1.264, 1.057, 17.602], [7.666, 9.571, 17.976], [1.032, 9.698, 19.506], [10.086, 4.428, 21.353], [2.315, 7.915, 21.552], [7.559, 4.434, 21.558], [2.311, 4.416, 21.547], [1.016, 2.607, 19.636], [10.045, 2.676, 23.31], [6.09, 7.924, 22.951], [3.427, 2.668, 21.839], [4.431, 8.504, 12.732], [10.232, 1.231, 13.708], [6.02, 7.587, 13.502], [1.105, 8.096, 17.404], [8.93, 9.702, 19.724], [7.102, 9.646, 15.933], [3.906, 4.099, 17.372], [8.986, 7.886, 17.818], [7.962, 6.258, 15.524], [2.548, 9.723, 17.852], [2.286, 6.19, 17.492], [8.555, 2.605, 16.143], [9.972, 7.632, 15.681], [5.796, 7.51, 15.695], [9.979, 11.156, 15.734], [7.584, 6.031, 13.183], [5.966, 2.927, 16.156], [3.486, 4.444, 11.176]]}, "notes_on_the_results": {"known_limit": "Where our DFT code holds a lanthanide's 4f shell in the core, it uses pslibrary's PAW files with an added f projector. That projector was set by agreement with VASP, so a repeat in VASP isn't wholly independent. "}, "run_times": ["melt and quench of 2 cells with the learned potential PET-MAD, 64 runs (162 atoms): 2,277 to 5,205 s each on 4 vCPUs (AMD EPYC, Intel Xeon).", "r²SCAN relaxation in our DFT code, 122 runs (162 atoms): 187 to 1,549 s each on 16 vCPUs (AMD EPYC, Intel Xeon).", "HSE06 single point in our DFT code, 3 runs (162 atoms): 560 to 1,473 s each on 16 vCPUs (AMD EPYC, Intel Xeon)."]}